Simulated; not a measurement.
{"formula": "CsBa2(N3)5", "space_group": "Pnma", "property": "spin–orbit splittings at the band edges", "method": {"name": "r²SCAN with spin–orbit coupling", "program": "dft", "known_error": "In our tests on 11 semiconductors with no atom heavier than tellurium, r²SCAN's split-off energies were typically 5% under the measured ones (in Carrier and Wei, arXiv:cond-mat/0403409), while its gaps are usually too narrow, and its spin splittings have had only one test against measurement (Sakano et al., arXiv:1205.3005)."}, "notes": ["The bands, and so the gap, were made self-consistent with spin–orbit coupling, with no atom moved.", "The crystal has an inversion, which with time reversal keeps every level twofold, so no band's spins are split.", "The remaining notes are on the crystal's structure and ground state.", "r²SCAN makes azides too stable beside N₂. So an azide can seem stable though the real one would release energy by giving off N₂.", "The gap in r²SCAN is typically 20 to 30% too narrow, by our tests."], "values": {"r²SCAN_gap_without_the_coupling_eV": 4.35, "r²SCAN_gap_with_the_coupling_eV": 4.35, "valence_top_at": "Γ", "conduction_bottom_at": "Γ", "valence_spin_splitting_meV": 0, "valence_spin_splitting_coefficient_α_eV_Å": 0, "conduction_spin_splitting_meV": 0, "conduction_spin_splitting_coefficient_α_eV_Å": 0}, "structure": {"cell": {"a": 12.886, "b": 10.988, "c": 8.915}, "sites": [["Cs", "4c", 0.0163, 0.25, 0.1105], ["Ba", "8d", 0.1779, 0.0109, 0.5536], ["N", "4c", 0.0838, 0.25, 0.5306], ["N", "4c", 0.2097, 0.25, 0.8406], ["N", "4c", 0.2489, 0.25, 0.2876], ["N", "4c", 0.4083, 0.25, 0.0404], ["N", "4c", 0.4958, 0.25, 0.0039], ["N", "8d", 0.0233, 0.5042, 0.3182], ["N", "8d", 0.0641, 0.5375, 0.2072], ["N", "8d", 0.1055, 0.5672, 0.0965], ["N", "8d", 0.2088, 0.1431, 0.8413], ["N", "8d", 0.2517, 0.6433, 0.7876]], "relaxed_in": "r²SCAN", "starting_structure": "a measured one from the Crystallography Open Database"}, "ground_state": {"method": "r²SCAN", "program": "dft", "energy_above_hull_meV_per_atom": 43, "magnetic_order": "none"}, "notes_on_the_results": {"notes": ["Without the coupling, neither edge is a threefold level that lies clear of the other bands, so no split-off energy is given."]}, "run_times": {"this_property": ["r²SCAN+SOC single point with band energies (72 atoms, 12 k-points, with a search for the band edges over many further k-points): 1.9 min on 16 vCPUs (Intel Xeon)."]}}